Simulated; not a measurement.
{"film": "amorphous SrTiO₃", "guest": "La", "method": "Plane-wave PAW DFT in our DFT code, at Γ, in fixed periodic cells with one added atom of the guest. Many starts were proposed by a learned potential, and r²SCAN found every structure here, with a cutoff of 330 eV, coarse grids and a held total spin. Energies are single points at those structures, with a free spin and the program's search for lower electronic states, in r²SCAN, r²SCAN+rVV10 and PBEsol at 570 eV, and in HSE06 and DD-PBE0 at 510 eV. (The cutoffs are smooth, and the program's warnings quote their upper ends, 10% higher.) Another method may prefer another site, spin or path than r²SCAN's. DD-PBE0 is PBE0 with 1/ε∞ of exact exchange, here 0.26. A full shell with a wide gap was tested for a magnetic state only in r²SCAN. There is no spin–orbit coupling, and no thermal or zero-point term. A cell's highest filled and lowest empty Kohn–Sham levels are given where they lie at the guest, shifted for its images, which can put them outside the gap.", "cells": "The film is modelled by 6 periodic cells, with no surface, which were chosen from 8 for a low energy and a wide gap. First the learned potential PET-MAD-S 1.6 quenched them from the melt at a median rate of about 60 K/ps, with springs to keep hot anions from pairing. r²SCAN, in an earlier build of our DFT code, then aged each by keeping whichever of over 100 local disturbances lowered it, and r²SCAN+rVV10 relaxed it to zero stress. This record uses 2 of them.", "check_against_measurements": "We found no measured energy of solution or charge level to check these against. Ten ions' bonds in silica, two silicate glasses and As₂Se₃ were a mean of 3.7% from those in X-ray absorption, and mostly too long, which missed our mark of 3%. The measured ions have compensating charges nearby, which these lack, and six are in a glass of another composition.", "known_errors": "Cells scatter by a median 0.14 eV, and in 10 trials another seed's first search moved the stablest energy by a mean of 0.15 eV (each about 6% of a typical one), and at worst by 0.65 eV. In cells four times as large, 9 energies at charge +1 moved by a mean of 0.02 eV (about 1%), 16 at +2 by 0.10 eV (2%), and 10 at higher charges by 0.25 eV (5%), and at worst by 0.53 eV. About a tenth of charged sites have a potential that is centred away from the guest, and can be further off. VASP's r²SCAN, at the same structures, differed from 21 energies of solution by a mean of 0.04 eV (1.5%). A search twice as hard found a site over 0.1 eV lower for 16 of 81 charges, and ended that much higher for 3. Real films have rarer and deeper sites, and other defects, than a few small cells do, and their density may differ.", "film_alone": {"atoms_in_a_cell": {"O": 63, "Sr": 21, "Ti": 21}, "density_g_per_cm3": 4.22, "r²SCAN_permittivity_at_Γ_as_a_median_of_three_cells": {"static": 15.32, "optical": 3.8}, "gap_at_Γ_eV": {"r²SCAN": 3.57, "r²SCAN+rVV10": 3.56, "PBEsol": 3.17, "HSE06": 4.8, "DD-PBE0": 5.67}}, "definitions": "An energy of solution is that of moving one atom from its own crystal (fcc La, relaxed in each semilocal method on a dense mesh), or from the vacuum, to the lowest site found in a cell. Any electrons go to or from the middle of that method's gap. A real contact sets another Fermi level, and each eV higher adds the charge × 1 eV, so a negative energy needn't mean that the metal dissolves. A charge is the whole cell's, and needn't be the guest's oxidation state. Its images are corrected by Kumagai and Oba's scheme. Charges from 0 to +3 were tried. A learned potential relaxed over 100 starts in a cell, in its voids and its bonds, and at each charge r²SCAN relaxed the lowest few and some others. In cell 1 r²SCAN also started from low sites found there for In, Tl and Sn. In cell 2 r²SCAN also started from low sites found there for Y, Sn and Tl. The guest replaces no atom, so a slow reaction with the film could end lower. A charge has values only if r²SCAN leaves no loose electron, hole or spin in the film in at least half of the cells, though the film's own bonds may take up or give a pair of electrons. A level under 0 or over the gap lies in a band. Two of the film's atoms count as bonded up to 0.33 Å over their covalent radii's sum, unless both are Si, Ge, B or P and they share two or more N, O or C neighbours. A bond is listed as broken or made only if their distance also changes by over 0.5 Å, and a metal's contacts with metals, Si or Ge aren't listed.", "stablest_charge_at_mid-gap": {"r²SCAN": "+3", "r²SCAN+rVV10": "+3", "PBEsol": "+3", "HSE06": "+3", "DD-PBE0": "+3"}, "its_mean_energy_of_solution_eV": {"from_its_crystal": {"r²SCAN": -5.62, "r²SCAN+rVV10": -5.87, "PBEsol": -5.09}, "from_the_free_atom": {"r²SCAN": -9.55, "r²SCAN+rVV10": -10.08, "PBEsol": -9.83, "HSE06": -9.58, "DD-PBE0": -9.68}}, "references'_moments_μB": {"the_free_atom": {"r²SCAN": 3.0, "r²SCAN+rVV10": 3.0, "PBEsol": 1.0, "HSE06": 1.0, "DD-PBE0": 1.0}}, "methods_agree_on": {"the_sign_from_its_crystal": true, "the_sign_from_the_free_atom": true}, "by_charge": {"+3": {"mean_from_its_crystal_eV": {"r²SCAN": -5.62, "r²SCAN+rVV10": -5.87, "PBEsol": -5.09}, "mean_from_the_free_atom_eV": {"r²SCAN": -9.55, "r²SCAN+rVV10": -10.08, "PBEsol": -9.83, "HSE06": -9.58, "DD-PBE0": -9.68}, "r²SCAN_lowest_sites": {"cell 1": {"from_its_crystal_eV": -6.03, "charge_correction_in_that_eV": 1.01, "film's_bonds_changed": {"broken": {"Sr–O": 23, "Ti–O": 2}, "made": {"Sr–O": 19, "Ti–O": 2}}, "neighbours_Å": "O 2.39, O 2.45, O 2.48, O 2.54, O 2.55, O 2.59", "guest's_Bader_charge_e": 2.22, "cell's_moment_μB": 0, "atoms_within_3.6_Å_of_the_guest_xyz": "O -0.41 -2.34 0.28; O 0.63 -0.46 -2.32; O 2.18 -1.16 0.21; O 0.62 0.58 2.40; O -2.43 0.68 0.39; O 0.31 2.32 -1.11; O -2.14 1.31 -2.24; Ti 3.53 -0.06 0.61"}, "cell 2": {"from_its_crystal_eV": -5.21, "charge_correction_in_that_eV": 0.95, "film's_bonds_changed": {"broken": {"Sr–O": 9, "Ti–O": 1}, "made": {"Sr–O": 11}}, "neighbours_Å": "O 2.37, O 2.40, O 2.45, O 2.46, O 2.46, O 2.53, O 2.69, O 3.16", "guest's_Bader_charge_e": 2.16, "cell's_moment_μB": 0, "atoms_within_3.6_Å_of_the_guest_xyz": "O -1.65 -0.34 1.66; O -0.13 0.22 -2.38; O 1.70 -1.49 0.95; O 2.07 1.31 -0.17; O -0.37 2.39 -0.47; O -0.05 -2.31 -1.02; O -2.31 -0.90 -1.03; O 1.07 0.21 2.97; Ti -2.03 0.02 -2.59; Sr -0.59 -2.68 1.96; Ti 1.53 2.88 -0.87; Ti 0.62 -1.48 -3.10; O -2.70 1.58 -1.70; Ti 1.53 -3.20 -0.44; Sr -1.05 1.91 2.85; O 2.27 -1.61 -2.26"}}}}, "charges_with_no_value": {"0": "In r²SCAN an electron lies in the film, away from the guest, in most or all of the cells.", "+1": "In r²SCAN an electron lies in the film, away from the guest, in most or all of the cells.", "+2": "In r²SCAN an electron lies in the film, away from the guest, in most or all of the cells."}, "run_times": ["the guest's starting places, by geometry alone, 2 runs: 8 to 10 s each on 4 vCPUs (Intel Xeon).", "relaxations with a learned potential, and not DFT, 16 runs (106 atoms): 6 to 27 s each on one shared H100.", "relaxations at each charge, in r²SCAN at the searches' cutoff, in our DFT code, 2 runs (106 atoms): 77 to 91 s each on one H100.", "relaxations at each charge, in r²SCAN at the searches' cutoff, in our DFT code, 4 runs (106 atoms): 1 to 318 s each on 4 vCPUs (AMD EPYC 9755).", "single points in r²SCAN, then r²SCAN+rVV10, then PBEsol, with the search for lower states, in our DFT code, 4 runs (105 to 106 atoms): 117 to 182 s each on 8 vCPUs (AMD EPYC, AMD EPYC 9755).", "single points in HSE06, then DD-PBE0, with the search for lower states, in our DFT code, 2 runs (105 atoms): 17 to 21 s each on one H200.", "relaxations of the film with the guest taken out, in r²SCAN at the searches' cutoff, in our DFT code, 2 runs (105 atoms): 118 to 138 s each on 4 vCPUs (AMD EPYC, AMD EPYC 9755).", "single points in r²SCAN, with the search for lower states, in our DFT code, 2 runs (105 atoms): 97 to 110 s each on 8 vCPUs (AMD EPYC 9755).", "single points in HSE06, then DD-PBE0, with the search for lower states, in our DFT code, 2 runs (106 atoms): 17 s each on one H100.", "the free atom in r²SCAN, in our DFT code (1 atoms): 119 s on 8 vCPUs (AMD EPYC).", "the free atom in r²SCAN+rVV10, in our DFT code (1 atoms): 150 s on 8 vCPUs (AMD EPYC).", "the free atom in PBEsol, in our DFT code (1 atoms): 238 s on 8 vCPUs (AMD EPYC).", "the free atom in HSE06, in our DFT code (1 atoms): 66 s on 8 vCPUs (AMD EPYC).", "the free atom in DD-PBE0, in our DFT code (1 atoms): 142 s on 8 vCPUs (AMD EPYC).", "the guest's own crystal, relaxed in r²SCAN, in our DFT code (1 atoms): 37 s on 8 vCPUs (AMD EPYC).", "the guest's own crystal, relaxed in r²SCAN+rVV10, in our DFT code (1 atoms): 22 s on 8 vCPUs (AMD EPYC).", "the guest's own crystal, relaxed in PBEsol, in our DFT code (1 atoms): 11 s on 8 vCPUs (AMD EPYC)."]}